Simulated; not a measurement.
{"formula": "CsLiTcBr6", "space_group": "P312", "property": "effective masses", "method": {"name": "r²SCAN+rVV10 without spin–orbit coupling or phonons, as the bare bands' conductivity masses, averaged over each edge's carriers at 300 K", "program": "The DFT code and BoltzTraP2 26.3.1"}, "notes": ["A carrier's mass is the harmonic mean over directions.", "The distance to the next band is the least at one k-point, among the states within 0.1 eV of the edge.", "The masses are averaged over magnetic domains.", "The moments are held in their order, which a real crystal may have lost at 300 K. Another order, even of nearly the same energy, can halve or double a heavy mass.", "Values are capped at 50 mₑ. A heavier mass is only rough, and the interpolation's noise can make it far too light.", "The remaining notes are on the crystal's structure and ground state.", "Without a U, the gap in r²SCAN+rVV10 of a compound with moments on an open d shell can be several times too narrow.", "r²SCAN+rVV10 can choose the wrong magnetic order, or give one to a crystal that really has none."], "caution": "Some of these results are doubtful; see the notes after them.", "structure": {"cell": {"a": 6.707, "c": 8.13}, "sites": [["Cs", "1a", 0, 0, 0], ["Li", "1d", "1/3", "2/3", 0.5], ["Tc", "1f", "2/3", "1/3", 0.5], ["Br", "6l", 0.3699, 0.0184, 0.6796]], "relaxed_in": "r²SCAN+rVV10", "starting_structure": "a calculated one from the Alexandria database"}, "values": {"electron_mass_mₑ": 8.8, "electron_masses_by_direction_mₑ": {"in the ab plane": 6.1, "along c": "over 50"}, "electron_density_of_states_mass_mₑ": 12, "effective_density_of_conduction_states_at_300_K_per_cm3": 1e+21, "distance_to_the_next_conduction_band_of_its_spin_eV": 0.0, "hole_mass_mₑ": 30, "hole_masses_by_direction_mₑ": {"in the ab plane": 24, "along c": "over 50"}, "hole_density_of_states_mass_mₑ": 11, "effective_density_of_valence_states_at_300_K_per_cm3": 9.5e+20, "distance_to_the_next_valence_band_of_its_spin_eV": 0.05}, "ground_state": {"method": "r²SCAN+rVV10", "program": "dft", "energy_above_hull_meV_per_atom": 81, "magnetic_order": "antiferromagnetic"}, "notes_on_the_results": {"notes": ["Electrons: 6.10 mₑ in the ab plane and 82 along c, with a harmonic mean of 8.82. Their density-of-states mass, with all bands and valleys, is 11.9 mₑ. At the edge's own wavevector, the next band of its spin lies 0.09 eV higher. Among the states within 0.1 eV of the edge, that vertical distance falls to zero.", "Holes: 24.3 mₑ in the ab plane and 59 along c, with a harmonic mean of 30.2. Their density-of-states mass, with all bands and valleys, is 11.3 mₑ. At the edge's own wavevector, the next band of its spin lies 0.16 eV lower. Among the states within 0.1 eV of the edge, that vertical distance falls to about 0.05 eV.", "The magnetic cell is twice as large as the crystal's primitive cell. That folds the bands, so the next band can be the same one, brought from another wavevector."], "on_the_method": {"known_error": "We have no test on magnets or on bands as narrow as its electrons' and holes', whose masses depend strongly on the functional, and whose real carriers often hop as small polarons."}}, "run_times": {"this_property": ["r²SCAN+rVV10 single point with band energies, 5 runs (18 atoms, 96 k-points, spin-polarised): from 29 s (bands at 33 k-points) to 2.9 min (bands at 320 k-points) on 16 vCPUs, summing to 9.8 min.", "BoltzTraP2, band interpolation and Boltzmann transport (18 atoms, 22 bands, 343 irreducible k-points): 6 s on 4 vCPUs (Intel Xeon).", "Together these used 2.6 vCPU-hours."]}}